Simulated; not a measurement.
{"formula": "LuPdSn", "space_group": "P-62m", "property": "electric field gradients and quadrupole couplings", "method": {"name": "r²SCAN", "program": "our DFT code", "known_error": "In our tests on 74 crystals, 83 quadrupole couplings of various elements lay typically 10% from the measured ones, and within 25% four times in five, though small ones can be far off."}, "notes": ["The gradients are for atoms at rest. Vzz is the tensor's principal value of largest size. A coupling is the size of eQVzz/h, for the isotope's tabulated quadrupole moment Q (Stone, IAEA, INDC(NDS)-0833, 2021). A site's number counts its element's sites in the structure's order.", "Spin–orbit coupling is left out, which can move the gradients at and beside Lu and Sn. In our tests it moved some heavy elements' by next to nothing, and Bi's in Bi₂Se₃ by over half."], "caution": "Some of these results are doubtful; see the notes after them.", "structure": {"cell": {"a": 7.462, "c": 3.885}, "sites": [["Lu", "3f", 0.4036, 0, 0], ["Pd", "1a", 0, 0, 0], ["Pd", "2d", "1/3", "2/3", 0.5], ["Sn", "3g", 0.7379, 0, 0.5]], "relaxed_in": "r²SCAN", "starting_structure": "a calculated one from the Materials Project"}, "values": {"sites": {"Lu": {"Vzz_1e21_V_per_m2": -7.21, "asymmetry": 0.63, "Vzz_axis": "at right angles to c", "isotope": "175Lu", "quadrupole_coupling_size_MHz": 608, "highest_NQR_line_MHz": 125}, "Pd1": {"Vzz_1e21_V_per_m2": 3.27, "asymmetry": 0.0, "isotope": "105Pd", "quadrupole_coupling_size_MHz": 52.1, "highest_NQR_line_MHz": 15.6}, "Pd2": {"Vzz_1e21_V_per_m2": 8.76, "asymmetry": 0.0, "isotope": "105Pd", "quadrupole_coupling_size_MHz": 140, "highest_NQR_line_MHz": 41.9}, "Sn": {"Vzz_1e21_V_per_m2": -8.3, "asymmetry": 0.65}}}, "ground_state": {"method": "r²SCAN", "program": "our DFT code", "energy_above_hull_meV_per_atom": 0, "magnetic_order": "none"}, "notes_on_the_results": {"notes": ["The gradient at Pd1 and Pd2 is what is left of large parts that cancel. In our repeats of gradients over 0.3 × 10²¹ V/m² that passed our other checks, our DFT code's and VASP's sizes differed by over a quarter at 3 of 36 sites of Pd and 12 of 55 of Pt.", "At Pd1, Pd2 and Sn, a coarser mesh of k-points may change the gradient by up to a quarter, or by 0.04 × 10²¹ V/m² where it is small."]}, "run_times": {"this_property": ["Our DFT code, r²SCAN single point with electric field gradients (9 atoms, 2,541 k-points): 31 s on 16 vCPUs (AMD EPYC).", "Our DFT code, r²SCAN single point with electric field gradients (9 atoms, 1,296 k-points): 73 s on 4 vCPUs (AMD EPYC).", "Together these used 13 vCPU-minutes."]}}